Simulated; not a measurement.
{"formula": "BaSrCu2Se2F2", "space_group": "P4mm", "property": "Raman spectrum", "method": {"name": "harmonic modes at Γ, from force constants, Born charges and Raman tensors by perturbation theory in r²SCAN, with Placzek's formula for a powder's areas at 532 nm and 300 K, off resonance", "program": "The DFT code, with our own scripts for the modes, their symmetries and their areas", "known_error": "In our tests on 40 insulators, half of 110 measured Raman lines were met within 1.4%, and nine in ten within 7%; the line of largest area was the one that is measured strongest in 8 of 10 crystals (whose spectra we took from memory), and no efficiency was set against a measured one."}, "notes": ["Strongest means of largest area. Widths aren't calculated, and a narrow line may stand taller.", "Only a few kinds of bond are examined in naming a mode's motion, so it may also stretch others.", "Copper's filled 3d levels lie too high in r²SCAN, which often makes the gap far too narrow, so the electrons' response may be several times too large.", "Stability away from Γ wasn't calculated.", "The remaining notes are on the crystal's structure and ground state.", "r²SCAN puts Cu's and Ag's filled d levels too high, so such a compound's gap is typically 0.6 to 1.1 eV too narrow, and can close."], "caution": "Some of these results are doubtful; see the notes after them.", "structure": {"cell": {"a": 4.134, "c": 9.022}, "sites": [["Ba", "1a", 0, 0, 0], ["Sr", "1b", 0.5, 0.5, 0.3323], ["Cu", "2c", 0.5, 0, 0.659], ["Se", "1a", 0, 0, 0.501], ["Se", "1b", 0.5, 0.5, 0.8199], ["F", "2c", 0.5, 0, 0.1803]], "relaxed_in": "r²SCAN", "starting_structure": "a calculated one from the Open Quantum Materials Database"}, "values": {"lines_allowed_by_symmetry": 14, "strongest_line_cm-1": 97, "strongest_line_percent_of_area": 49, "strongest_line_efficiency_1e-9_per_cm_per_sr": 810, "total_efficiency_1e-9_per_cm_per_sr": 1600, "lines": [{"frequency_cm-1": 28, "symmetry": "E", "area_percent_of_strongest": null, "kinetic_energy_and_motion": "Cu 70%, Se 27%"}, {"frequency_cm-1": 70, "symmetry": "E", "area_percent_of_strongest": 1, "kinetic_energy_and_motion": "Cu 56%, Ba 21%"}, {"frequency_cm-1": 92, "symmetry": "A1", "area_percent_of_strongest": 4, "kinetic_energy_and_motion": "Ba 33%, Cu 24%, Se 23%"}, {"frequency_cm-1": 97, "symmetry": "B1", "area_percent_of_strongest": 100, "kinetic_energy_and_motion": "Cu 100%; stretches Cu–Se"}, {"frequency_cm-1": 98, "symmetry": "E", "area_percent_of_strongest": 2, "kinetic_energy_and_motion": "Sr 53%, Ba 35%"}, {"frequency_cm-1": 119, "symmetry": "E", "area_percent_of_strongest": "<1", "kinetic_energy_and_motion": "Se 68%, Cu 21%; stretches Cu–Se"}, {"frequency_cm-1": 133, "symmetry": "A1", "area_percent_of_strongest": "<1", "kinetic_energy_and_motion": "Cu 52%, Se 44%; stretches Cu–Se"}, {"frequency_cm-1": 147, "symmetry": "A1", "area_percent_of_strongest": 11, "kinetic_energy_and_motion": "Sr 38%, Se 37%, Ba 24%"}, {"frequency_cm-1": 159, "symmetry": "E", "area_percent_of_strongest": 3, "kinetic_energy_and_motion": "Se 71%, Cu 23%; stretches Cu–Se"}, {"frequency_cm-1": 181, "symmetry": "A1", "area_percent_of_strongest": 45, "kinetic_energy_and_motion": "Se 63%, Sr 22%, Ba 16%"}, {"frequency_cm-1": 218, "symmetry": "E", "area_percent_of_strongest": "<1", "kinetic_energy_and_motion": "F 85%; stretches Sr–F"}, {"frequency_cm-1": 220, "symmetry": "B1", "area_percent_of_strongest": 31, "kinetic_energy_and_motion": "F 100%; stretches Sr–F"}, {"frequency_cm-1": 283, "symmetry": "E", "area_percent_of_strongest": 3, "kinetic_energy_and_motion": "F 98%; stretches Sr–F"}, {"frequency_cm-1": 284, "symmetry": "A1", "area_percent_of_strongest": 2, "kinetic_energy_and_motion": "F 87%; stretches Sr–F"}], "optical_modes_by_where_symmetry_allows_them": {"Raman": "2B1", "Raman and infrared": "5A1 + 7E"}, "mean_electronic_permittivity": 5.42}, "ground_state": {"method": "r²SCAN", "program": "dft", "energy_above_hull_meV_per_atom": 6, "magnetic_order": "none"}, "notes_on_the_results": {"notes": ["Its lines under 50 cm⁻¹ aren't counted among the strongest, in the shares or in the efficiencies. They lie close to the laser's own line, and their areas go nearly as the inverse square of an unsure frequency. As calculated, and in percent of the strongest line above 50 cm⁻¹, the area is 179 at 28 cm⁻¹.", "In the vibration at 97 cm⁻¹, with the largest move of an atom taken as 0.1 Å, the first-order changes of length include −0.06 to +0.06 Å for Cu–Se (2.51 to 2.53 Å long).", "For the three strongest lines above 50 cm⁻¹, the sites with at least 15% of the kinetic energy are: Cu (100%) in the B1 line at 97 cm⁻¹; Se1 (32%), Se2 (31%), Sr (22%) and Ba (16%) in the A1 line at 181 cm⁻¹; F (100%) in the B1 line at 220 cm⁻¹. An element's sites are numbered in the structure's order.", "With a least direct gap of only 1.81 eV in r²SCAN, the Raman strengths are rough, and in our test a gap of 1.2 eV gave ZnO the wrong strongest line. They grow fast as a gap narrows, so any error in the gap shows in them, and a laser of 2.33 eV that is near the real gap, or above it, gives other strengths, by resonance.", "Polar modes are given at their transverse frequencies, with only the Raman area that is scattered within about 15 cm⁻¹ of those. Their longitudinal and oblique waves scatter at other frequencies, up to 368 cm⁻¹, and are left out of the lines, the total and the shares."]}, "run_times": {"this_property": ["r²SCAN DFPT Γ-point phonons, permittivity and Born charges with their ground state (8 atoms, 100 k-points, further k-points of its own for the field's response): 36 s on 16 vCPUs (AMD EPYC).", "r²SCAN DFPT Raman tensors and χ⁽²⁾ with their ground state (8 atoms, 108 k-points, 500-point k-mesh for the density and further k-points of its own for the field's response): 3.0 min on 16 vCPUs (AMD EPYC).", "Together these used 57 vCPU-minutes."]}}